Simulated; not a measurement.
{"subject": "A step of wet etching: the Si–O bond of Si(CH₃)₂–O in the ring Si(CH₃)₂O(SiH₂O)₂, attacked in water by water, helped by H₃PO₄, with 3 further water molecules", "context": "The cluster is a free molecule that stands for one site of a low-k organosilicate, with no lattice to hold it. The etchant is met in hot phosphoric acid. Clusters and etchants are crossed systematically, so this needn't be a workable etch, and one step's rate isn't a film's etch rate.", "cluster_smiles": "C[Si:1]1(C)O[SiH2]O[SiH2][O:2]1", "etchant_smiles": "[OH2:3].OP(O)(O)=O", "numbered_atoms": "1 is the centre, 2 leaves it, and 3 or an atom like it attacks. Protons on N, O, S and halogens are free to move, so the names are of the starting forms.", "total_charge": 0, "method": {"search": "A learned potential (OrbMol-v2), with a correction for the solvent that we fitted to DFT, searched at random for the complexes, intermediates and saddles, with protons passing directly or by way of the other molecules. It kept only paths on which the named etchant breaks the named bond, though a water may bind the centre too, and which leave the cluster's other bonds whole. So an attack by another of the molecules, on another bond or on a capping group may be faster. Most of that search ran on a quicker network that we taught to copy the potential, which then refined the lowest. All structures are closed shells, so no path by way of radicals, or of the solid's own electrons and holes, was searched.", "structures_and_vibrations": "B3LYP-D4 in PySCF, in a C-PCM continuum of water with SMD's radii (but at least 2 Å for metals), then converged the lowest candidates, followed each saddle downhill to both its ends by relaxations in short steps, and gave the vibrations, by differences of its forces. Its basis is def2-SVP on H to F, and def2-TZVP on heavier atoms without the main groups' f functions, with diffuse functions on N, chalcogens and halogens. Every structure, vibration and energy here is from DFT or beyond. ", "energies": "Final energies are single points by PySCF, in the def2-TZVPD basis with density fitting, in SMD's continuum of water at 25 °C, with SMD18's radii for Br and I and at least 2 Å for each metal. Elements past Kr have def2's scalar-relativistic core potentials, and there is no other relativity, no spin–orbit coupling and no counterpoise correction. The second continuum is C-PCM, with 1.2 times the van der Waals radii (1.32 Å for H, and at least 2.4 Å for metals) and no surface tensions. The values in a vacuum are on the same structures. There most ions with two or more negative charges don't bind their last electrons, which only the basis holds in. CCSD(T) is a composite estimate of its basis limit in a vacuum, with ωB97M-V's solvation energy added: Hartree–Fock in quadruple zeta, MP2's correlation extrapolated from triple and quadruple zeta (both by PySCF), and Psi4's DLPNO-CCSD(T) less its local MP2 in triple zeta, with its normal cut-offs, but for a tight one on pairs and looser ones on triples. The bases are jun-cc-pV(n+d)Z for H, B to F and Al to Cl, cc-pwCVnZ for the d block, and aug-cc-pwCVnZ less its highest diffuse shell for the heavier p block, with core potentials from Cu on. The d block's outer cores and the heavier p block's d shells are correlated, and other cores are frozen. On 14 small reactions of ours, the local approximation was 0.014 eV (0.6% of their mean size) from canonical CCSD(T) on average, and at most 0.04 eV (3%), and bound every complex a little too weakly.", "charges_and_bond_orders": "Charges, Wiberg's bond orders (both in intrinsic atomic orbitals) and frontier levels are ωB97M-V's in SMD. Atoms are numbered by their lines in that point's own structure, and angles are in degrees.", "free_energies": "A free energy adds to each method's energy the zero-point and thermal terms of a rigid rotor and harmonic oscillator, with Grimme's free-rotor entropy for soft modes, at 1 mol/L. Each state is the lowest arrangement that was found for it, with no symmetry number or entropy of conformers, so values are for one bond. Changes of conformer and of hydrogen bonds, the moves of protons away from an intermediate's centre or within the reactants' and products' complexes, and a metal's uptake of water are all taken to be fast.", "barriers_and_rates": "The barrier is the largest rise in free energy along the path, from the separate reactants, their complex, or any intermediate that is reached before that rise's top. B3LYP-D4, with estimated thermal terms, judges which minima off the path are so reached. But where such a minimum seemed deep enough to raise the barrier, and its way in lay within about 30 kJ/mol of that top, ωB97M-V at 25 °C settles it for all methods. Every method's barrier is along the path that is lowest by ωB97M-V, which needn't be its own lowest. Rates are Eyring's, with no tunnelling or recrossing. The continuum is that of pure water at 25 °C at every temperature, which is a rough stand-in for a hot or concentrated bath, and its own entropy is counted in the energy. Bringing molecules together costs a gas's entropy here, so a barrier from the separate reactants probably grows too fast with temperature, by roughly 15 kJ/mol in 100 K, and these rates give no reliable activation energy."}, "known_errors": "These calculations missed their check against measurements, in every method. On 31 measured rates of molecules in water, ωB97M-V's barriers are 13 kJ/mol (17%) off on average, which is over a hundredfold in rate. It orders 49 of 53 clearly different pairs of molecules' rates rightly, but its differences are about as far off as the measured ones are large. Against 19 etch rates of Si, Ge and their compounds, each taken as one site's barrier, it's 27 kJ/mol (30%) off, and orders only 16 of 21 clear pairs rightly, so it doesn't predict selectivities. Its 22 activation energies are 30 kJ/mol (51%) too low on average. No molecule tested an oxidation, fluoride's attack on Si, or any bond of Si or Ge but Si–O, and nothing tested HfO₂, ZrO₂, a low-k film or any III–V compound but AlN. For Si–O bonds, ωB97M-V's barriers are 13 kJ/mol (19%) too high on average for four methylsiloxanes with H₃O⁺ and OH⁻, but 30 (30%) too low against six etch rates of silica. Water's own path also runs in such a bath, so a barrier above water's doesn't mean that this etchant slows the step. In our own tests, three new searches in place of the one, with an earlier and less thorough way of following them up, moved 102 barriers by 4 kJ/mol (6%) on average, 13 of them by over 10, and by at most 26. Converging and vibrating the structures again in a triple-zeta basis on every atom moved 21 smaller cases' barriers by 1.2 kJ/mol (1.4%) on average, and by at most 4. The forces leave out the grid's response. Adding it, on a finer grid, moved 34 structures' free energies by 0.3 kJ/mol on average (0.4% of a typical barrier), and by at most 3.", "separate_reactants": {"about": "The zero of every level is the cluster alone at 1 mol/L, and the etchant together with its waters at 1 mol/L, each in the continuum.", "cluster": {"centre": "Si2", "centre's_charge": 1.73, "centre's_neighbours": [{"atoms": "Si2–O8", "group": "O(Si), which leaves", "length_ang": 1.667, "bond_order": 0.7, "charge": -1.01, "hydrogen_bonds_accepted": 0}, {"atoms": "Si2–C1", "group": "CH₃", "length_ang": 1.846, "bond_order": 0.82, "charge": -0.93, "angle_from_the_leaving_atom": 109}, {"atoms": "Si2–C3", "group": "CH₃", "length_ang": 1.847, "bond_order": 0.82, "charge": -0.93, "angle_from_the_leaving_atom": 109}, {"atoms": "Si2–O4", "group": "O(Si)", "length_ang": 1.668, "bond_order": 0.7, "charge": -1.01, "hydrogen_bonds_accepted": 0, "angle_from_the_leaving_atom": 105}], "highest_filled_eV": -10.246, "lowest_empty_eV": 0.933}, "etchant_with_its_waters": {"molecules": "H₃PO₄ + 4 H₂O", "highest_filled_eV": -11.133}}, "mechanism": "direct: no adduct of the new group was found to lie on the path", "lowest_path_found": [{"point": "the reactants' complex", "molecules": "Si₃C₂H₁₀O₃ + H₃PO₄ + 4 H₂O", "free_energy_at_25_C_kJ_per_mol": {"ωB97M-V": 23.3, "PBE0-D3(BJ)": 20.5, "r²SCAN-D4": 20.8, "LC-ωPBE-D3(BJ)": 20.3, "ωB97M-V in C-PCM": 31.6}, "energy_without_thermal_terms_by_ωB97M-V_kJ_per_mol": -37.9, "centre": "Si2", "centre's_charge": 1.71, "centre's_neighbours": [{"atoms": "Si2–O8", "group": "O(Si), which leaves", "length_ang": 1.662, "bond_order": 0.72, "charge": -1.01, "hydrogen_bonds_accepted": 0}, {"atoms": "Si2–C1", "group": "CH₃", "length_ang": 1.847, "bond_order": 0.82, "charge": -0.93, "angle_from_the_leaving_atom": 109}, {"atoms": "Si2–C3", "group": "CH₃", "length_ang": 1.844, "bond_order": 0.84, "charge": -0.92, "angle_from_the_leaving_atom": 110}, {"atoms": "Si2–O4", "group": "O(Si)", "length_ang": 1.681, "bond_order": 0.68, "charge": -1.0, "hydrogen_bonds_accepted": 1, "angle_from_the_leaving_atom": 105}]}, {"point": "saddle 1", "what": "Between the two ends of its descents, Si2–O15 forms, Si2–O8 breaks, H30 moves from O10 to O8 and H33 moves from O15 to O9.", "unstable_mode_per_cm": "216i", "that_mode_mostly_changes": ["O10–H30", "O8–H30"], "free_energy_at_25_C_kJ_per_mol": {"ωB97M-V": 93.2, "PBE0-D3(BJ)": 93.1, "r²SCAN-D4": 90.2, "LC-ωPBE-D3(BJ)": 90.1, "ωB97M-V in C-PCM": 99.1}, "energy_without_thermal_terms_by_ωB97M-V_kJ_per_mol": 33.4, "centre": "Si2", "centre's_charge": 1.64, "centre's_neighbours": [{"atoms": "Si2–O8", "group": "OH(Si), which leaves", "length_ang": 1.976, "bond_order": 0.38, "charge": -0.89, "hydrogen_bonds_accepted": 0}, {"atoms": "Si2–C1", "group": "CH₃", "length_ang": 1.86, "bond_order": 0.84, "charge": -0.9, "angle_from_the_leaving_atom": 92}, {"atoms": "Si2–C3", "group": "CH₃", "length_ang": 1.855, "bond_order": 0.86, "charge": -0.89, "angle_from_the_leaving_atom": 93}, {"atoms": "Si2–O4", "group": "O(Si)", "length_ang": 1.665, "bond_order": 0.71, "charge": -1.0, "hydrogen_bonds_accepted": 0, "angle_from_the_leaving_atom": 89}, {"atoms": "Si2–O15", "group": "OH₂", "length_ang": 2.001, "bond_order": 0.34, "charge": -0.71, "hydrogen_bonds_accepted": 0, "angle_from_the_leaving_atom": 173}], "other_changing_bonds": [{"atoms": "O8–H30", "length_ang": 1.121, "bond_order": 0.5}, {"atoms": "O10–H30", "length_ang": 1.309, "bond_order": 0.32}]}, {"point": "the products' complex", "molecules": "Si₃C₂H₁₂O₄ + H₃PO₄ + 3 H₂O", "free_energy_at_25_C_kJ_per_mol": {"ωB97M-V": 22.7, "PBE0-D3(BJ)": 13.8, "r²SCAN-D4": 13.4, "LC-ωPBE-D3(BJ)": 20.8, "ωB97M-V in C-PCM": 25.1}, "energy_without_thermal_terms_by_ωB97M-V_kJ_per_mol": -41.0, "centre": "Si2", "centre's_charge": 1.71, "centre's_neighbours": [{"atoms": "Si2–O8", "group": "OH(Si), which leaves", "length_ang": 4.833, "bond_order": 0, "charge": -0.89, "hydrogen_bonds_accepted": 1}, {"atoms": "Si2–C1", "group": "CH₃", "length_ang": 1.848, "bond_order": 0.84, "charge": -0.92}, {"atoms": "Si2–C3", "group": "CH₃", "length_ang": 1.848, "bond_order": 0.83, "charge": -0.92}, {"atoms": "Si2–O4", "group": "O(Si)", "length_ang": 1.672, "bond_order": 0.68, "charge": -1.0, "hydrogen_bonds_accepted": 1}, {"atoms": "Si2–O15", "group": "OH", "length_ang": 1.666, "bond_order": 0.73, "charge": -0.87, "hydrogen_bonds_accepted": 1}]}], "barrier": {"at_25_C_kJ_per_mol": {"ωB97M-V": 93.2, "PBE0-D3(BJ)": 93.1, "r²SCAN-D4": 90.2, "LC-ωPBE-D3(BJ)": 90.1, "ωB97M-V in C-PCM": 99.1}, "range_over_the_methods_kJ_per_mol": 9.0, "that_range_as_percent_of_ωB97M-V's_barrier": 10, "by_ωB97M-V_it_runs": "from the separate reactants to saddle 1", "its_parts_by_ωB97M-V_kJ_per_mol": {"energy_in_a_vacuum": 14.2, "the_continuum": 19.2, "zero_point_energy": 3.4, "thermal_enthalpy": -0.9, "minus_T_times_entropy": 57.3}, "the_same_rise_by_the_structures'_B3LYP-D4_kJ_per_mol": 94.1}, "rates": [{"celsius": 25, "barrier_by_ωB97M-V_kJ_per_mol": 93.2, "log10_of_the_rate_per_second_with_1_mol_per_L_of_etchant": {"ωB97M-V": -3.5, "PBE0-D3(BJ)": -3.5, "r²SCAN-D4": -3.0, "LC-ωPBE-D3(BJ)": -3.0, "ωB97M-V in C-PCM": -4.6}, "log10_of_the_dilute_rate_constant_from_the_separate_reactants_by_ωB97M-V_L_per_mol_s": -3.5}, {"celsius": 80, "barrier_by_ωB97M-V_kJ_per_mol": 104.3, "log10_of_the_rate_per_second_with_1_mol_per_L_of_etchant": {"ωB97M-V": -2.6, "PBE0-D3(BJ)": -2.5, "r²SCAN-D4": -2.1, "LC-ωPBE-D3(BJ)": -2.1, "ωB97M-V in C-PCM": -3.4}}, {"celsius": 160, "barrier_by_ωB97M-V_kJ_per_mol": 120.4, "log10_of_the_rate_per_second_with_1_mol_per_L_of_etchant": {"ωB97M-V": -1.6, "PBE0-D3(BJ)": -1.5, "r²SCAN-D4": -1.2, "LC-ωPBE-D3(BJ)": -1.2, "ωB97M-V in C-PCM": -2.3}}], "net_reaction": {"about": "That bond's reaction with the neutral reagent, between separate molecules in the continuum with no explicit water, each at 1 mol/L but for water, which is pure. Against eight measured equilibria, ωB97M-V's net reactions are 28 kJ/mol (109%) too favourable for the four in which HF replaces a borate's OH, and 6 (47%) off on average for the rest.", "smiles": "C[Si]1(C)O[SiH2]O[SiH2]O1 + O >> C[Si](C)(O)O[SiH2]O[SiH2]O", "free_energy_at_25_C_kJ_per_mol": {"ωB97M-V": 13.0, "PBE0-D3(BJ)": 10.1, "r²SCAN-D4": 8.2, "LC-ωPBE-D3(BJ)": 14.8, "CCSD(T)": 16.1, "ωB97M-V in C-PCM": 11.7}, "energy_without_thermal_terms_by_ωB97M-V_kJ_per_mol": -16.3}, "other_saddles_or_held_points": {"about": "These are the structures' own B3LYP-D4 energies, with no thermal terms, above the reactants' complex. None is on the paths above.", "list": [{"between": ["the reactants' complex", "an adduct"], "is_a_saddle": true, "energy_kJ_per_mol": 82.4, "changing_bonds_ang": ["Si–O 2.25"]}]}, "starts_in_the_search": 10593, "series": ["Si(CH₃)₂ in a ring of O and SiH₂, in which what changes is the ring's size", "Si(CH₃)₂–O in the ring Si(CH₃)₂O(SiH₂O)₂ with each etchant"], "structures_ang": {"the separate cluster": ["C -1.811 -0.753 -1.315", "Si -0.518 -0.552 -0.012", "C -0.571 -1.838 1.313", "O 0.989 -0.556 -0.724", "Si 2.221 0.526 -0.805", "O 1.743 1.873 0.025", "Si 0.340 2.256 0.810", "O -0.658 0.959 0.678", "H -1.728 0.039 -2.076", "H -2.819 -0.704 -0.870", "H -1.705 -1.729 -1.816", "H -0.432 -2.843 0.882", "H 0.223 -1.665 2.058", "H -1.544 -1.819 1.831", "H 2.480 0.889 -2.212", "H 3.427 -0.033 -0.163", "H -0.276 3.431 0.163", "H 0.639 2.521 2.232"], "the reactants' complex": ["C -3.003 -0.302 2.701", "Si -1.817 -0.050 1.308", "C -2.114 -1.143 -0.147", "O -0.256 -0.309 1.875", "Si 0.887 0.742 2.448", "O 0.425 2.261 2.007", "Si -0.876 2.836 1.167", "O -1.842 1.547 0.848", "O 0.969 -2.510 0.720", "O 1.359 -1.602 -1.719", "P 1.937 -0.138 -1.802", "O 3.257 -0.077 -0.965", "O 0.949 0.820 -1.045", "O 2.163 0.230 -3.225", "O -1.141 1.478 -2.421", "O 3.628 -1.873 0.836", "O 0.052 0.922 -4.795", "H -2.768 0.372 3.541", "H -4.036 -0.097 2.373", "H -2.958 -1.340 3.067", "H -3.094 -0.913 -0.595", "H -1.336 -1.004 -0.912", "H -2.119 -2.201 0.160", "H 2.193 0.411 1.861", "H 0.924 0.670 3.923", "H -0.425 3.461 -0.088", "H -1.597 3.805 2.017", "H 0.454 -1.830 1.210", "H 0.511 -3.355 0.851", "H 1.159 -1.963 -0.799", "H 3.401 -0.773 -0.226", "H 0.098 1.054 -1.559", "H -0.831 1.311 -3.349", "H -1.886 0.873 -2.282", "H 2.712 -2.221 0.951", "H 3.858 -1.471 1.689", "H 0.877 0.681 -4.303", "H 0.287 1.700 -5.323"], "saddle 1": ["C -0.992 -1.209 3.136", "Si -0.687 -0.183 1.614", "C -0.423 1.649 1.728", "O -0.792 -0.902 0.115", "Si -0.383 -2.358 -0.505", "O 0.977 -2.863 0.292", "Si 1.894 -2.113 1.433", "O 1.247 -0.586 1.645", "O -3.240 0.974 -0.986", "O 2.592 1.061 0.473", "P 2.322 1.270 -1.010", "O 3.670 1.834 -1.675", "O 1.240 2.226 -1.395", "O 2.088 -0.176 -1.609", "O -2.658 0.087 1.390", "O -1.055 1.501 -2.538", "O 0.664 -0.232 -3.812", "H -0.146 -1.144 3.835", "H -1.903 -0.881 3.656", "H -1.132 -2.270 2.869", "H -0.631 2.122 0.757", "H 0.595 1.920 2.037", "H -1.134 2.065 2.459", "H -0.118 -2.236 -1.946", "H -1.450 -3.347 -0.244", "H 1.797 -2.866 2.696", "H 3.285 -1.965 0.972", "H -2.428 1.180 -1.519", "H -3.752 1.797 -0.972", "H 1.854 0.201 1.128", "H 4.466 1.319 -1.461", "H -0.233 1.812 -2.066", "H -2.910 0.459 0.479", "H -3.101 0.637 2.056", "H -1.305 2.231 -3.125", "H 0.293 -1.119 -3.943", "H -0.088 0.318 -3.483", "H 1.576 -0.213 -2.481"], "the products' complex": ["C -1.708 -2.642 0.646", "Si -0.185 -1.813 1.283", "C 0.624 -2.625 2.732", "O -0.542 -0.239 1.719", "Si -1.791 0.814 1.879", "O -2.361 1.267 0.415", "Si -3.074 0.974 -1.029", "O -1.952 0.994 -2.233", "O 3.385 -0.849 0.504", "O 1.378 2.140 -0.673", "P 1.729 1.166 -1.854", "O 0.602 0.044 -1.888", "O 3.097 0.589 -1.781", "O 1.504 1.992 -3.153", "O 0.893 -1.717 0.016", "O -0.767 3.129 -3.452", "O 1.944 1.218 1.675", "H -2.054 -2.176 -0.291", "H -1.506 -3.706 0.442", "H -2.525 -2.583 1.383", "H 1.523 -2.065 3.038", "H 0.924 -3.656 2.487", "H -0.067 -2.659 3.590", "H -2.881 0.171 2.642", "H -1.266 2.015 2.553", "H -4.018 2.063 -1.342", "H -3.750 -0.341 -0.965", "H 4.192 -1.370 0.628", "H 3.472 -0.373 -0.359", "H 1.605 1.798 0.266", "H 0.683 -0.664 -1.164", "H -0.844 3.927 -2.905", "H 1.846 -1.538 0.240", "H -1.086 0.536 -2.106", "H 0.604 2.482 -3.264", "H -1.342 2.454 -3.016", "H 2.591 0.510 1.453", "H 1.122 0.732 1.884"]}, "run_times": ["search by a learned potential (OrbMol-v2) plus a model of solvation (38 atoms): 913 s on 32 vCPUs (AMD EPYC).", "convergence of saddles, with the descents to their ends, by B3LYP-D4 in C-PCM water, in PySCF, 5 runs (38 atoms): 579 to 1,723 s each on 16 vCPUs (AMD EPYC, Intel Xeon).", "relaxation of the lowest candidates by B3LYP-D4 in C-PCM water, in PySCF, 2 runs (38 atoms): 729 to 999 s each on 16 vCPUs (AMD EPYC, Intel Xeon).", "vibrations by B3LYP-D4 in C-PCM water, in PySCF, 6 runs (38 atoms): 921 to 1,290 s each on 32 vCPUs (AMD EPYC, Intel Xeon).", "def2-TZVPD single points in PySCF, in four functionals in SMD water, and in ωB97M-V also in C-PCM and a vacuum, 5 runs (38 atoms): 737 to 1,019 s each on 16 vCPUs (AMD EPYC, Intel Xeon).", "search by a learned potential (OrbMol-v2) plus a model of solvation, 3 runs (18 to 21 atoms): 29 to 636 s each on 16 vCPUs (AMD EPYC, Intel Xeon).", "relaxation of the lowest candidates by B3LYP-D4 in C-PCM water, in PySCF, 3 runs (18 to 21 atoms): 38 to 240 s each on 8 vCPUs (AMD EPYC).", "vibrations by B3LYP-D4 in C-PCM water, in PySCF, 3 runs (18 to 21 atoms): 244 to 471 s each on 16 vCPUs (AMD EPYC).", "search by a learned potential (OrbMol-v2) plus a model of solvation (3 atoms): 10 s on 4 vCPUs (AMD EPYC).", "relaxation of the lowest candidates by B3LYP-D4 in C-PCM water, in PySCF (3 atoms): 17 s on 4 vCPUs (AMD EPYC).", "vibrations by B3LYP-D4 in C-PCM water, in PySCF (3 atoms): 7 s on 4 vCPUs (AMD EPYC).", "def2-TZVPD single points in PySCF, in four functionals in SMD water, and in ωB97M-V also in C-PCM and a vacuum, 4 runs (3 to 21 atoms): 18 to 464 s each on 4 vCPUs (AMD EPYC, Intel Xeon)."]}